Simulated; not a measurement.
{"formula": "Mg5Pt4In", "space_group": "P4/mmm", "property": "orbital make-up of the electronic states", "method": {"name": "r²SCAN, with Löwdin's projections of the states", "program": "our DFT code", "known_error": "In our tests on 61 crystals, our DFT code and VASP agreed within 0.05 eV on a centre and 1 point on a share nine times in ten, but another choice of orbitals often changes a share by 10 to 60% of itself, and typically moves a centre by 0.1 eV, or by 0.3 for an early metal's d and 0.7 for a metal's p."}, "notes": ["Our DFT code projects the states on free atoms' orbitals, made orthogonal by Löwdin's method, and our own script averages over energy, so counts and shares are approximate.", "A shell's centre is the mean energy of the middle 80% of its filled states, over all its element's atoms, and its marks are the means around their 10% and 90% points. Its count includes its share of the bonds, so a formally empty shell has one too.", "Energies are from the Fermi level, and states are counted down to −12 eV, or −17 for In 5s and In 5p. A shell may have gaps between its marks, so its centre is a mean and needn't be a level. Weight in a distant band can pull a mark far out, and the centre too.", "Densities of states are of both spins, and are converged to about 5%, except beside narrow peaks and in dips. Those at the Fermi level are averaged over about 0.1 eV, so beside a steep edge they take in its tail.", "These states are calculated without spin–orbit coupling, which would split In 5p and Pt 5d."], "caution": "Some of these results are doubtful; see the notes after them.", "values": {"filled_shells": {"Pt 5d": {"electrons_per_atom": 9.4, "centre_eV": -3.45, "lower_mark_eV": -5.0, "upper_mark_eV": -2.0}, "In 5s": {"electrons_per_atom": 1.3, "centre_eV": -5.54, "lower_mark_eV": -8.8, "upper_mark_eV": -1.6}, "In 5p": {"electrons_per_atom": 2.7, "centre_eV": -3.08, "lower_mark_eV": -7.1, "upper_mark_eV": -0.5}}, "states_at_the_fermi_level_per_eV_per_atom": 0.22, "mean_states_per_eV_per_atom_in_ranges_from_the_fermi_level": {"−1.5 to 0 eV": 0.28, "−0.3 to 0 eV": 0.23, "0 to 0.3 eV": 0.23, "0 to 1.5 eV": 0.3}, "shares_at_the_fermi_level_percent": {"In 5p": 20, "Pt 5d": 19, "In 5s": 4, "the rest": 56}, "states_at_the_fermi_level_per_eV_per_atom_of_its_element": {"Pt 5d": 0.11, "In 5s": 0.087, "In 5p": 0.45}}, "structure": {"cell": {"a": 3.023, "c": 18.341}, "sites": [["Mg", "1a", 0, 0, 0], ["Mg", "2g", 0, 0, 0.1849], ["Mg", "2g", 0, 0, 0.3695], ["Pt", "2h", 0.5, 0.5, 0.0927], ["Pt", "2h", 0.5, 0.5, 0.2795], ["In", "1d", 0.5, 0.5, 0.5]], "relaxed_in": "r²SCAN", "starting_structure": "a calculated one from the Alexandria database"}, "ground_state": {"method": "r²SCAN", "program": "our DFT code", "energy_above_hull_meV_per_atom": 37, "magnetic_order": "none"}, "notes_on_the_results": {"notes": ["Within 1.5 eV of the Fermi level the density of states, per eV and atom and averaged over about 0.1 eV, is highest (0.37) at the lower end of that range. Within 1.5 eV of the Fermi level it is lowest (0.22) at the Fermi level.", "The rest of the states lies in shells that aren't named, such as most elements' outer s, or in no orbital, as between the atoms. At the Fermi level it is so large that the named shells are a poor description. Most metals' empty p shells aren't projected on, so their neighbours' counts and shares take in part of that weight.", "The remaining notes are on the crystal's structure and ground state.", "The crystal's relaxation moved far from the starting structure."]}, "run_times": {"this_property": ["Our DFT code, r²SCAN single point with density of states (10 atoms, 432 k-points, 1,936-point k-mesh for the density of states): 18 s on 16 vCPUs (AMD EPYC)."]}}